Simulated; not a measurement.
{"formula": "Li2Ti2(PO4)3", "space_group": "Pbcn", "property": "electric field gradients and quadrupole couplings", "method": {"name": "r²SCAN+U (U = 1.4 eV on Ti)", "program": "dft", "known_error": "In our tests on 74 crystals, none a known magnet or with a U, 83 quadrupole couplings lay typically 10% from the measured ones, but small ones can be far off, and in four salts with nearly degenerate d orbitals Fe's Mössbauer splittings were mostly 1.6 to 3 times too large."}, "notes": ["The gradients are for atoms at rest. Vzz is the tensor's principal value of largest size. A coupling is the size of eQVzz/h, for the isotope's tabulated quadrupole moment Q (Stone, IAEA, INDC(NDS)-0833, 2021). A site's number counts its element's sites in the structure's order.", "The gradients are those of the magnetic state, whose order, uneven filling of the orbitals or slight distortion can give a site a gradient or an asymmetry that the structure's symmetry forbids. Where it makes a site's atoms differ, the largest is given. An NQR line leaves out the hyperfine field of that order, which would split it.", "The remaining notes are on the crystal's structure and ground state.", "r²SCAN+U can choose the wrong magnetic order, or give one to a crystal that really has none.", "A U can give moments to a compound with one d electron that really has none, as it does the metal SrVO₃, and VO₂, whose ions really pair."], "caution": "Some of these results are doubtful; see the notes after them.", "values": {"sites": {"Li": {"Vzz_1e21_V_per_m2": 0.131, "asymmetry": 0.8, "isotope": "7Li", "quadrupole_coupling_size_MHz": 0.127, "highest_NQR_line_MHz": 0.07}, "Ti": {"Vzz_1e21_V_per_m2": -5.43, "asymmetry": 0.24, "Vzz_axis": "at 54° to its shortest bond (to O)", "isotope": "49Ti", "quadrupole_coupling_size_MHz": 32.4, "highest_NQR_line_MHz": 6.9}, "P1": {"Vzz_1e21_V_per_m2": -0.65, "asymmetry": 0.49}, "P2": {"Vzz_1e21_V_per_m2": 0.93, "asymmetry": 0.96}, "O1": {"Vzz_1e21_V_per_m2": 9.68, "asymmetry": 0.14, "isotope": "17O", "quadrupole_coupling_size_MHz": 5.99, "highest_NQR_line_MHz": 1.79}, "O2": {"Vzz_1e21_V_per_m2": 9.53, "asymmetry": 0.06, "isotope": "17O", "quadrupole_coupling_size_MHz": 5.9, "highest_NQR_line_MHz": 1.77}, "O3": {"Vzz_1e21_V_per_m2": 9.36, "asymmetry": 0.24, "isotope": "17O", "quadrupole_coupling_size_MHz": 5.79, "highest_NQR_line_MHz": 1.72}, "O4": {"Vzz_1e21_V_per_m2": 9.26, "asymmetry": 0.3, "isotope": "17O", "quadrupole_coupling_size_MHz": 5.73, "highest_NQR_line_MHz": 1.69}, "O5": {"Vzz_1e21_V_per_m2": 9.51, "asymmetry": 0.14, "isotope": "17O", "quadrupole_coupling_size_MHz": 5.89, "highest_NQR_line_MHz": 1.76}, "O6": {"Vzz_1e21_V_per_m2": 9.48, "asymmetry": 0.29, "isotope": "17O", "quadrupole_coupling_size_MHz": 5.87, "highest_NQR_line_MHz": 1.73}}}, "structure": {"cell": {"a": 12.077, "b": 8.62, "c": 8.664}, "sites": [["Li", "8d", 0.1834, 0.2154, 0.2234], ["Ti", "8d", 0.1124, 0.2533, 0.5378], ["P", "4c", 0, 0.4593, 0.25], ["P", "8d", 0.1465, 0.1048, 0.896], ["O", "8d", 0.0295, 0.1543, 0.9412], ["O", "8d", 0.0658, 0.4423, 0.6364], ["O", "8d", 0.0826, 0.3528, 0.3341], ["O", "8d", 0.1568, 0.0725, 0.3945], ["O", "8d", 0.1758, 0.1665, 0.7339], ["O", "8d", 0.2269, 0.1732, 0.0158]], "relaxed_in": "r²SCAN+U (U = 1.4 eV on Ti)", "starting_structure": "a measured one from the Crystallography Open Database"}, "ground_state": {"method": "r²SCAN+U", "program": "dft", "energy_above_hull_meV_per_atom": 0, "magnetic_order": "ferromagnetic", "kind_of_order_is_decided_in_this_method": false}, "notes_on_the_results": {"notes": ["Where the asymmetry is near 1, Vzz's sign and axis say little.", "The remaining notes are on the crystal's structure and ground state.", "The magnetic order is undecided, since the lowest states are too close to rank with confidence.", "The electrons with a U may settle in several states, and this is the lowest that a search found in this cell."]}, "run_times": {"this_property": ["r²SCAN+U single point with electric field gradients (76 atoms, 72 k-points, spin-polarised): 2.5 min on 16 vCPUs (AMD EPYC)."]}}